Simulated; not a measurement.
{"series": "Core levels after adsorption of the compounds MCl4 on amorphous Si₃N₄ with 4.3 NH₂ and 4.3 NH per nm²", "what_changes": "the central atom M", "about": "These values are gathered from the members' own records, and the series may have further members that aren't given here. A pair of members is compared in the methods that have both. The methods disagree on it if two put it in opposite orders, each by more than any stated margin, and it's otherwise too close to tell if one is within that margin. Signs are counted likewise. A percentage is null where the mean size is within the margin. Agreement between methods doesn't show that they're right.", "quantities": [{"quantity": "shift of the named atom's line from the free molecule's, in eV", "methods_and_checks": ["Plane-wave PAW DFT in VASP 6.6.1, as the difference of total energies with and without a core hole, corrected on a surface for the hole's periodic images. Each functional takes the same structure, which r²SCAN+rVV10 in our DFT code relaxed, mostly from a learned potential's proposal. Each element's binding energies are tied to one measured line, so the functionals' agreement on their size shows little, and it's their changes between members that test them. The runs have a frozen core, and on our test molecules r²SCAN's 2p shifts of Al, Si, P and S were on average 6 to 7% larger than all-electron PySCF's, by up to 0.6 eV, and some metals' were off by as large a share or more. A small shift whose initial- and final-state parts nearly cancel can be off by a larger one. A member with unlike atoms of an element gives the sort that its note names. Unless the quantity names an element, that atom can be of another element from one member to the next, as the one that binds comes first. Outside metals each face has its own zero, its vacuum level, so a change of binding energy between faces includes that of their potentials, and spectra wouldn't show it as it stands. Members can differ in their site and coverage, and their own records have the known errors."], "members": [{"member": "SiCl4", "note": "2p3/2 of Si in SiCl4, bonded to 4 Cl, and to N of the surface; counted from free SiCl4's Si bonded to 4 Cl; its own record has a doubt; its sort is unchecked against measurements", "r²SCAN": -3.41, "HSE06": -3.41, "PBEsol": -3.4}, {"member": "ZrCl4", "note": "3d5/2 of Zr in ZrCl4, bonded to 4 Cl, and to 2 N of the surface; counted from free ZrCl4's Zr bonded to 4 Cl; its own record has a doubt; its sort is unchecked against measurements. Its energy was slow to settle, probably as electrons drifted into a level that the hole pulls down, so every functional's value may include some or all of that transfer.", "r²SCAN": -3.13, "HSE06": -3.07, "PBEsol": -3.15}, {"member": "HfCl4", "note": "4f7/2 of Hf in HfCl4, bonded to 4 Cl, and to 2 N of the surface; counted from free HfCl4's Hf bonded to 4 Cl; its own record has a doubt; its sort is unchecked against measurements. Its energy was slow to settle, probably as electrons drifted into a level that the hole pulls down, so every functional's value may include some or all of that transfer.", "r²SCAN": -3.06, "HSE06": -3.05, "PBEsol": -3.1}], "agreement": {"margin": 0.1, "all methods": {"on_each_member's_sign": {"agree": 3, "disagree": 0}, "on_each_pair's_order": {"agree": 2, "disagree": 0, "too_close_to_tell": 1}}, "HSE06 against r²SCAN": {"on_each_member's_sign": {"agree": 3, "disagree": 0}, "on_each_pair's_order": {"agree": 2, "disagree": 0, "too_close_to_tell": 1}, "mean_difference": 0.0233, "mean_absolute_difference_as_percent_of_the_mean_size": 0.7, "mean_absolute_difference_in_changes_between_members_as_percent_of_their_mean_size": 17.1}, "PBEsol against r²SCAN": {"on_each_member's_sign": {"agree": 3, "disagree": 0}, "on_each_pair's_order": {"agree": 2, "disagree": 0, "too_close_to_tell": 1}, "mean_difference": -0.0167, "mean_absolute_difference_as_percent_of_the_mean_size": 0.7, "mean_absolute_difference_in_changes_between_members_as_percent_of_their_mean_size": 14.3}}}, {"quantity": "Cl 2p3/2 binding energy from the clean face's vacuum level, in eV", "methods_and_checks": ["Plane-wave PAW DFT in VASP 6.6.1, as the difference of total energies with and without a core hole, corrected on a surface for the hole's periodic images. Each functional takes the same structure, which r²SCAN+rVV10 in our DFT code relaxed, mostly from a learned potential's proposal. Each element's binding energies are tied to one measured line, so the functionals' agreement on their size shows little, and it's their changes between members that test them. The runs have a frozen core, and on our test molecules r²SCAN's 2p shifts of Al, Si, P and S were on average 6 to 7% larger than all-electron PySCF's, by up to 0.6 eV, and some metals' were off by as large a share or more. A small shift whose initial- and final-state parts nearly cancel can be off by a larger one. A member with unlike atoms of an element gives the sort that its note names. Unless the quantity names an element, that atom can be of another element from one member to the next, as the one that binds comes first. Outside metals each face has its own zero, its vacuum level, so a change of binding energy between faces includes that of their potentials, and spectra wouldn't show it as it stands. Members can differ in their site and coverage, and their own records have the known errors."], "members": [{"member": "SiCl4", "note": "2p3/2 of Cl in SiCl4, bonded to Si; the mean of 2 at 201.97 and 2 at 203.30 in r²SCAN; its own record has a doubt; its sort is unchecked against measurements", "r²SCAN": 202.64, "HSE06": 202.6, "PBEsol": 202.67}, {"member": "ZrCl4", "note": "2p3/2 of Cl in ZrCl4, bonded to Zr; its sort is unchecked against measurements", "r²SCAN": 202.3, "HSE06": 202.31, "PBEsol": 202.35}, {"member": "HfCl4", "note": "2p3/2 of Cl in HfCl4, bonded to Hf; its sort is unchecked against measurements", "r²SCAN": 202.37, "HSE06": 202.37, "PBEsol": 202.43}], "agreement": {"margin": 0.1, "all methods": {"on_each_member's_sign": {"agree": 3, "disagree": 0}, "on_each_pair's_order": {"agree": 2, "disagree": 0, "too_close_to_tell": 1}}, "HSE06 against r²SCAN": {"on_each_member's_sign": {"agree": 3, "disagree": 0}, "on_each_pair's_order": {"agree": 2, "disagree": 0, "too_close_to_tell": 1}, "mean_difference": -0.01, "mean_absolute_difference_as_percent_of_the_mean_size": 0.0, "mean_absolute_difference_in_changes_between_members_as_percent_of_their_mean_size": 14.7}, "PBEsol against r²SCAN": {"on_each_member's_sign": {"agree": 3, "disagree": 0}, "on_each_pair's_order": {"agree": 2, "disagree": 0, "too_close_to_tell": 1}, "mean_difference": 0.0467, "mean_absolute_difference_as_percent_of_the_mean_size": 0.0, "mean_absolute_difference_in_changes_between_members_as_percent_of_their_mean_size": 8.8}}}, {"quantity": "shift from the substrate's own line, of a surface atom that the species has changed, in eV", "methods_and_checks": ["Plane-wave PAW DFT in VASP 6.6.1, as the difference of total energies with and without a core hole, corrected on a surface for the hole's periodic images. Each functional takes the same structure, which r²SCAN+rVV10 in our DFT code relaxed, mostly from a learned potential's proposal. Each element's binding energies are tied to one measured line, so the functionals' agreement on their size shows little, and it's their changes between members that test them. The runs have a frozen core, and on our test molecules r²SCAN's 2p shifts of Al, Si, P and S were on average 6 to 7% larger than all-electron PySCF's, by up to 0.6 eV, and some metals' were off by as large a share or more. A small shift whose initial- and final-state parts nearly cancel can be off by a larger one. A member with unlike atoms of an element gives the sort that its note names. Unless the quantity names an element, that atom can be of another element from one member to the next, as the one that binds comes first. Outside metals each face has its own zero, its vacuum level, so a change of binding energy between faces includes that of their potentials, and spectra wouldn't show it as it stands. Members can differ in their site and coverage, and their own records have the known errors."], "members": [{"member": "SiCl4", "note": "1s of surface N bonded to H and Si, and to Si of the species; its own record has a doubt; its sort is unchecked against measurements", "r²SCAN": 0.64, "HSE06": 0.62, "PBEsol": 0.58}, {"member": "ZrCl4", "note": "1s of surface N bonded to 3 Si, and to Zr of the species; its sort is unchecked against measurements", "r²SCAN": 0.95, "HSE06": 1.0, "PBEsol": 0.9}, {"member": "HfCl4", "note": "1s of surface N bonded to 3 Si, and to Hf of the species; its sort is unchecked against measurements", "r²SCAN": 0.99, "HSE06": 1.04, "PBEsol": 0.93}], "agreement": {"margin": 0.1, "all methods": {"on_each_member's_sign": {"agree": 3, "disagree": 0}, "on_each_pair's_order": {"agree": 2, "disagree": 0, "too_close_to_tell": 1}}, "HSE06 against r²SCAN": {"on_each_member's_sign": {"agree": 3, "disagree": 0}, "on_each_pair's_order": {"agree": 2, "disagree": 0, "too_close_to_tell": 1}, "mean_difference": 0.0267, "mean_absolute_difference_as_percent_of_the_mean_size": 4.7, "mean_absolute_difference_in_changes_between_members_as_percent_of_their_mean_size": 20.0}, "PBEsol against r²SCAN": {"on_each_member's_sign": {"agree": 3, "disagree": 0}, "on_each_pair's_order": {"agree": 2, "disagree": 0, "too_close_to_tell": 1}, "mean_difference": -0.0567, "mean_absolute_difference_as_percent_of_the_mean_size": 6.6, "mean_absolute_difference_in_changes_between_members_as_percent_of_their_mean_size": 2.9}}}]}